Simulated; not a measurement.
{"formula": "Fe2ZrAl", "space_group": "Pmma", "property": "relaxed structure and formation energy", "method": {"name": "r²SCAN", "program": "dft", "known_error": "On magnetic metals in our tests, it missed measured formation enthalpies by 0.08 eV per atom and volumes by 2% on average. Its competing phases and elements may have used any of our builds. Put on one zero, their energies agreed within 0.13 meV per atom in nine of ten, but about one magnetic run in fifty ended in another state."}, "notes": ["A learned potential took the relaxation's first steps, and DFT finished it. No distortion of lower symmetry was looked for, except any that an order of spins or orbitals brings, so the crystal may be unstable against one.", "The hull is built from a list of measured and predicted phases of these elements, in the same method. Most of those were relaxed by a learned potential and then loosely by DFT, which in a few left the potential's cell as it was.", "In our tests the cohesive energies of 22 transition metals missed by 0.4 eV per atom on average, and a compound carries its elements' errors in proportion.", "The states at the Fermi level are averaged over about 0.1 eV.", "A label such as Fe1 counts that element's sites, in the structure's order.", "r²SCAN puts the magnetic metals Cr, Fe and Co too low in energy beside many of their compounds, so one that has been made can seem unstable, most of all where that element is among its competing phases. In our tests, the formation energies of CoSb, Co₂P, Zr₂Co, HfCo₂, FeGe, FeSi and Cr₃Si lay about 0.1 to 0.2 eV per atom above measured ones, but those of Pt's alloys with Cr or Fe (CrPt₃, FePt, FePt₃ and Fe₃Pt) lay about as far below.", "r²SCAN can give a metal moments that are too large, or that the real one lacks, and can choose the wrong order."], "structure": {"cell": {"a": 4.801, "b": 3.967, "c": 6.489}, "sites": [["Fe", "2a", 0, 0, 0], ["Fe", "2f", 0.25, 0.5, 0.1135], ["Zr", "2f", 0.25, 0.5, 0.6936], ["Al", "2e", 0.25, 0, 0.3545]], "relaxed_in": "r²SCAN", "before_relaxation": {"source": "a calculated one from the Alexandria database", "space_group": "Pmma", "cell": {"a": 4.771, "b": 3.957, "c": 6.479}, "sites": [["Fe", "2a", 0, 0, 0], ["Fe", "2f", 0.25, 0.5, 0.1149], ["Zr", "2f", 0.25, 0.5, 0.6944], ["Al", "2e", 0.25, 0, 0.353]]}}, "values": {"formation_energy_eV_per_atom": -0.245, "energy_above_hull_meV_per_atom": 72, "cohesive_energy_eV_per_atom": 4.9, "band_gap_eV": 0.0, "states_at_fermi_level_per_eV_per_atom": 0.59, "unenhanced_sommerfeld_coefficient_mJ_per_K2_per_mol_of_atoms": 1.39, "density_g_per_cm3": 6.18, "volume_Å3_per_atom": 15.45, "magnetic_order": "antiferromagnetic", "kind_of_order_is_decided_in_this_method": true, "net_moment_μB_per_formula_unit": 0.0, "dimensions_of_bonding": 3, "is_polar": false, "nearest_neighbours_Å": {"Fe–Fe": 2.4, "Fe–Al": 2.53, "Fe–Zr": 2.71}, "neighbours": {"Fe1": "6 Fe (2 at 2.40 and 4 at 2.43 Å), 2 Al at 2.59 Å and 4 Zr at 3.05 Å [distorted icosahedron]", "Fe2": "6 Fe (4 at 2.43 and 2 at 2.82 Å), 2 Al at 2.53 Å and 3 Zr (2 at 2.71 and 1 at 2.73 Å)", "Zr": "7 Fe (2 at 2.71, 1 at 2.73 and 4 at 3.05 Å), 6 Al (2 at 2.96 and 4 at 3.13 Å) and 2 Zr at 3.47 Å", "Al": "4 Fe (2 at 2.53 and 2 at 2.59 Å), 6 Zr (2 at 2.96 and 4 at 3.13 Å) and 2 Al at 3.05 Å"}, "lowest_mixture_of_other_formulas": [{"formula": "Zr2Fe3Al", "space_group": "P6_3/mmc", "share_of_atoms": 0.562, "formation_energy_eV_per_atom": -0.31, "structure_is_from": "the Materials Project"}, {"formula": "Fe3Al", "space_group": "R-3m", "share_of_atoms": 0.25, "formation_energy_eV_per_atom": -0.188, "structure_is_from": "our own calculations"}, {"formula": "Zr2FeAl3", "space_group": "P6_3/mmc", "share_of_atoms": 0.188, "formation_energy_eV_per_atom": -0.508, "structure_is_from": "Alexandria"}], "energy_above_that_mixture_meV_per_atom": 72}, "notes_on_the_results": {"notes": ["The formation energy is relative to ferromagnetic bcc Fe, ω-Zr (lower in r²SCAN than its usual form) and fcc Al.", "Another structure of this formula, one built by analogy with a form of Ni₂ZrAl, in space group Fm-3m, lies 98 meV per atom above the crystal."]}, "run_times": {"relaxation_and_ground_state": ["The learned potential PET-OMat, first guess at the structure, which DFT may not use (8 atoms): 10 s on 4 vCPUs (AMD EPYC).", "r²SCAN single point, 3 runs (8 atoms, spin-polarised): from 29 s (72 k-points) to 54 s (280 k-points, light settings) on 4 vCPUs (Intel Xeon), summing to 2.1 min.", "r²SCAN relaxation, 4 runs (spin-polarised): from 15 s (16 atoms, 168 k-points, 7 steps) to 29 s (16 atoms, 168 k-points, 6 steps) on 16 vCPUs, summing to 87 s.", "r²SCAN single point, 11 runs (8 atoms, light settings): from 13 s (280 k-points) to 42 s (280 k-points, spin-polarised) on 4 vCPUs (Intel Xeon), summing to 5.0 min.", "r²SCAN single point, 19 runs (spin-polarised): from 7 s to 33 s (both of those: 16 atoms, 144 k-points, light settings) on 16 vCPUs, summing to 4.4 min.", "r²SCAN single point with band energies (16 atoms, 378 k-points, bands at 179 k-points, spin-polarised): 41 s on 16 vCPUs (Intel Xeon).", "Together these used 2.2 vCPU-hours."]}}